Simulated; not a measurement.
{"property": "adsorption energy", "adsorbate": "O", "adsorbate_name": "oxygen atom", "adsorbate_formula": "O", "surface": "bare Ni(100)", "series": ["Adsorption of single atoms on bare Ni(100), changing the element", "Adsorption of OHx on bare Ni(100), changing the number of H"], "definition": "The energy of the slab with one adsorbate, less those of the relaxed clean slab and the free adsorbate, so that a negative one means binding. It has no zero-point, thermal or spin–orbit term.", "method": "Plane-wave PAW DFT, with a dipole correction and Gaussian smearing of 0.2 eV, extrapolated to none. r²SCAN+rVV10 relaxed the slabs at a cutoff of 570 eV with a shifted 2×2 mesh, and their energies are single points with a Γ-centred 3×3 mesh. rev-vdW-DF2, vdW-DF2 and RPBE each relaxed the lowest structure and its references again, with no search of its own (so a looser form may be lower in it) and with the slab scaled to its own lattice, at 510 eV (570 for vdW-DF2). The free adsorbate is in a box, at Γ with 0.01 eV of smearing. The DFT code's cutoffs are the middle of a smooth edge, and its single points have its search for lower electronic states. Its runs with the adsorbate are spin-polarised, with a free moment.", "slab": "The slab was cut from the bulk crystal, with 4 atomic layers. The lowest 2 are held at the bulk's places. Its cell has 64 Ni, and one adsorbate on one side, which is 1.04 per nm².", "search": "The learned potential PET-MAD with D3 and another learned potential proposed poses from 128 starts and 8 further moves. DFT took a few steps in 2 trials, and went on to relax 2. The search didn't look for reactions with the surface or for sites beneath it, which may lie lower. Starts were put in contact, so a barrier may lie between the gas and a structure here.", "known_errors": "Against 21 measured energies of atoms, CH₃, CO and NO on late transition metals, most at a higher coverage than ours, r²SCAN+rVV10 failed our check. It missed them by 0.55 eV on average (23% of their mean), always binding too strongly, and changes between like cases by 0.14 eV (38%). The other methods' errors in the energies were 20% in rev-vdW-DF2, 8% in vdW-DF2 and 8% in RPBE. For CO and NO alone r²SCAN+rVV10's error was 51%, and it put CO on another site on 4 of 5 metals where it is measured on top. Against the RPA on its own structures, on Cu, Ru, Mo and TiN, r²SCAN+rVV10 bound molecules more strongly by 0.42 eV on average (44%, in 38 cases), and atoms and radicals by 0.45 eV (12%, in 17). rev-vdW-DF2 did so by 21% and 13%. In 70 random cases, two searches that were at least as thorough as this one differed by over 0.05 eV in five (by up to 1.2 eV, or about 50%), and in a sixth only one of them found a minimum with the molecule whole. So a lower structure is missed in a few per cent or more. In 25 cases, 1.3 to 2 times the area moved the energy by 0.02 eV on average (1%), and 0.19 at most. On ten metallic faces two more held layers moved CO's and O's energies by 0.06 eV on average (2%), and by 0.13 at most.", "adsorption_energy_eV": {"r²SCAN+rVV10": -5.92, "rev-vdW-DF2": -5.87, "vdW-DF2": -5.23, "RPBE": -5.18}, "the_same_from_half_of_O2_eV": {"r²SCAN+rVV10": -3.08, "rev-vdW-DF2": -2.78, "vdW-DF2": -2.53, "RPBE": -2.28}, "in_r²SCAN+rVV10": {"geometry": {"about": "A bond here is a distance within 0.4 Å of the sum of two covalent radii, or 0.3 Å with H.", "binding": "It is bonded to 4 Ni of the surface.", "bonds_to_the_surface": {"adsorbate O to surface Ni": {"ang": [1.94, 1.94, 1.94, 1.94], "bond_index_ICOBI": [0.29, 0.29, 0.29, 0.29]}}, "height_of_its_lowest_O_over_the_outermost_Ni_ang": 0.93, "largest_move_in_the_slab_but_for_H_ang": {"Ni": 0.08}, "shortest_distance_to_its_periodic_images_ang": 9.8}, "parts_of_the_energy_eV": {"straining_the_slab": 0.09, "joining_the_two_in_those_shapes": -6.01}, "rVV10's_term_within_the_whole_eV": -0.11, "bader_charges_e": {"net_on_the_adsorbate's_atoms": -1.03, "at_its_closest_bonds_before_and_after": {"surface Ni": [-0.01, 0.24]}}, "work_function_clean_and_covered_eV": [5.03, 5.1], "d_band_centre_of_the_clean_site_from_the_fermi_level_eV": {"Ni": -1.71}, "moments_muB": {"free_adsorbate": 2.0, "clean_slab": 48.78, "slab_with_the_adsorbate": 49.35, "of_which_on_the_adsorbate_by_hirshfeld": 0.15, "sum_of_the_slab's_atoms'_sizes_clean_and_covered": [48.8, 49.1]}, "vibrations": {"about": "Harmonic and unscaled. The slab is fixed but for atoms bonded to the adsorbate (unless 6.5 or more times as heavy as their partner), so some modes are partly the slab's. The zero-point change is with all of it fixed. The adsorbed list has only modes with over 12% of their kinetic energy on the adsorbate. Modes against the surface are rough, and those under 100 cm⁻¹ aren't listed.", "adsorbed_per_cm": [435], "change_of_zero_point_energy_on_adsorption_eV": 0.06}, "structure": {"about": "In Å, from the slab's nearest atom, with z along the outward normal.", "cell_ang": [[9.801, 0.0, 0.0], [0.0, 9.801, 0.0], [0.0, 0.0, 22.0]], "adsorbate": ["O 1.23 -1.23 0.87"], "nearest_atoms_of_the_slab": ["Ni 0.00 0.00 0.00", "Ni 2.45 0.00 0.00", "Ni 2.45 -2.45 0.00", "Ni 0.00 -2.45 0.00", "Ni 1.23 -1.23 -1.82", "Ni 1.23 1.22 -1.75", "Ni 1.23 -3.67 -1.75", "Ni 3.67 -1.23 -1.75", "Ni -1.22 -1.23 -1.75", "Ni -2.45 -0.01 -0.08"]}}, "as_the_other_functionals_relaxed_it": {"rev-vdW-DF2": {"lattice_longer_by_percent": 0.9, "bond_from_its_O_to_Ni_ang": 1.93}, "vdW-DF2": {"lattice_longer_by_percent": 4.4, "bond_from_its_O_to_Ni_ang": 1.99}, "RPBE": {"lattice_longer_by_percent": 2.5, "bond_from_its_O_to_Ni_ang": 1.97}}, "orbital_levels_from_the_vacuum_eV": {"about": "An empty level within 1.2 eV of the vacuum is left out.", "r²SCAN+rVV10": {"free_adsorbate": {"highest_filled": -7.89, "lowest_empty": -5.43}}}, "runs_below": "They are those on the slab with its adsorbate, and any that ran out of memory. The references' had like inputs, and are left out with their warnings. The first steps were stopped after six on purpose, which the DFT code can call a failure.", "run_times": ["relaxations with a learned potential, and not DFT (65 atoms): 4 s on one shared H100.", "search for poses with the learned potential PET-MAD-S 1.6.0 and D3 (65 atoms): 291 s on 16 vCPUs (AMD EPYC).", "r²SCAN+rVV10 first steps from several poses in the DFT code (65 atoms): 551 s on 8 vCPUs (AMD EPYC).", "r²SCAN+rVV10 relaxation (65 atoms): 404 s on 8 vCPUs (AMD EPYC).", "run in the DFT code that needed more memory: 744 s on 8 vCPUs (AMD EPYC).", "r²SCAN+rVV10 forces at displaced structures, for vibrations, in the DFT code (65 atoms): 3,657 s on 16 vCPUs (AMD EPYC).", "r²SCAN+rVV10 single point (65 atoms): 716 s on 16 vCPUs (AMD EPYC).", "rev-vdW-DF2 relaxation (65 atoms): 111 s on 8 vCPUs (AMD EPYC).", "rev-vdW-DF2 single point (65 atoms): 129 s on 16 vCPUs (AMD EPYC).", "vdW-DF2 relaxation (65 atoms): 135 s on 8 vCPUs (AMD EPYC).", "vdW-DF2 single point (65 atoms): 195 s on 16 vCPUs (AMD EPYC).", "RPBE relaxation (65 atoms): 67 s on 8 vCPUs (AMD EPYC).", "RPBE single point (65 atoms): 133 s on 16 vCPUs (AMD EPYC)."]}